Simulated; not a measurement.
{"formula": "Y2Fe5Al5", "space_group": "Pmmm", "property": "relaxed structure and formation energy", "method": {"name": "r²SCAN", "program": "dft", "known_error": "On magnetic metals in our tests, it missed measured formation enthalpies by 0.08 eV per atom and volumes by 2% on average. Its competing phases and elements may have used any of our builds. Put on one zero, their energies agreed within 0.13 meV per atom in nine of ten, but about one magnetic run in fifty ended in another state."}, "notes": ["A learned potential took the relaxation's first steps, and DFT finished it. No distortion of lower symmetry was looked for, except any that an order of spins or orbitals brings, so the crystal may be unstable against one.", "The hull is built from a list of measured and predicted phases of these elements, in the same method. Most of those were relaxed by a learned potential and then loosely by DFT, which in a few left the potential's cell as it was.", "In our tests the cohesive energies of 22 transition metals missed by 0.4 eV per atom on average, and a compound carries its elements' errors in proportion.", "The states at the Fermi level are averaged over about 0.1 eV.", "A label such as Y1 counts that element's sites, in the structure's order.", "The formation energy is relative to hcp Y (ferromagnetic in r²SCAN, unlike the real metal; the moments lower that metal by about 40 meV per Y atom), ferromagnetic bcc Fe and fcc Al.", "Our list of phases has no other structure of this formula, so none was compared.", "r²SCAN puts the magnetic metals Cr, Fe and Co too low in energy beside many of their compounds, so one that has been made can seem unstable, most of all where that element is among its competing phases. In our tests, the formation energies of CoSb, Co₂P, Zr₂Co, HfCo₂, FeGe, FeSi and Cr₃Si lay about 0.1 to 0.2 eV per atom above measured ones, but those of Pt's alloys with Cr or Fe (CrPt₃, FePt, FePt₃ and Fe₃Pt) lay about as far below.", "r²SCAN can give a metal moments that are too large, or that the real one lacks, and can choose the wrong order."], "structure": {"cell": {"a": 4.137, "b": 5.176, "c": 9.102}, "sites": [["Y", "1a", 0, 0, 0], ["Y", "1g", 0, 0.5, 0.5], ["Fe", "1d", 0.5, 0, 0.5], ["Fe", "4v", 0.5, 0.247, 0.2569], ["Al", "1f", 0.5, 0.5, 0], ["Al", "2q", 0, 0, 0.3315], ["Al", "2r", 0, 0.5, 0.1825]], "relaxed_in": "r²SCAN", "before_relaxation": {"source": "a calculated one from the Alexandria database", "space_group": "Pmmm", "cell": {"a": 4.067, "b": 5.146, "c": 9.124}, "sites": [["Y", "1a", 0, 0, 0], ["Y", "1g", 0, 0.5, 0.5], ["Fe", "1d", 0.5, 0, 0.5], ["Fe", "4v", 0.5, 0.2431, 0.2534], ["Al", "1f", 0.5, 0.5, 0], ["Al", "2q", 0, 0, 0.3309], ["Al", "2r", 0, 0.5, 0.1858]]}}, "values": {"formation_energy_eV_per_atom": -0.274, "energy_above_hull_meV_per_atom": 86, "cohesive_energy_eV_per_atom": 4.4, "band_gap_eV": 0.0, "states_at_fermi_level_per_eV_per_atom": 0.53, "unenhanced_sommerfeld_coefficient_mJ_per_K2_per_mol_of_atoms": 1.26, "density_g_per_cm3": 5.04, "volume_Å3_per_atom": 16.24, "magnetic_order": "antiferromagnetic", "kind_of_order_is_decided_in_this_method": true, "net_moment_μB_per_formula_unit": 0.0, "dimensions_of_bonding": 3, "is_polar": false, "nearest_neighbours_Å": {"Fe–Al": 2.52, "Fe–Fe": 2.56, "Al–Al": 2.65, "Y–Al": 2.89}, "neighbours": {"Y1": "10 Al (2 at 3.02, 4 at 3.08 and 4 at 3.31 Å) and 8 Fe at 3.37 Å", "Y2": "6 Al (2 at 2.89 and 4 at 3.01 Å) and 12 Fe (8 at 3.30 and 4 at 3.31 Å)", "Fe1": "4 Fe at 2.56 Å, 4 Al at 2.58 Å and 4 Y at 3.31 Å [icosahedron]", "Fe2": "5 Al (2 at 2.52, 2 at 2.54 and 1 at 2.68 Å), 3 Fe (2 at 2.56 and 1 at 2.62 Å) and 4 Y (2 at 3.30 and 2 at 3.37 Å) [icosahedron]", "Al1": "4 Al at 2.65 Å, 4 Fe at 2.68 Å and 4 Y at 3.31 Å [distorted icosahedron]", "Al2": "6 Fe (4 at 2.52 and 2 at 2.58 Å), 3 Al (2 at 2.92 and 1 at 3.07 Å) and 3 Y (2 at 3.01 and 1 at 3.02 Å)", "Al3": "4 Fe at 2.54 Å, 4 Al (2 at 2.65 and 2 at 2.92 Å) and 3 Y (1 at 2.89 and 2 at 3.08 Å)"}, "lowest_mixture_of_other_formulas": [{"formula": "Fe5Al", "space_group": "C2/m", "share_of_atoms": 0.5, "formation_energy_eV_per_atom": -0.138, "structure_is_by_analogy": true}, {"formula": "YAl2", "space_group": "Fd-3m", "share_of_atoms": 0.5, "formation_energy_eV_per_atom": -0.581, "structure_is_from": "the Materials Project"}], "energy_above_that_mixture_meV_per_atom": 86}, "run_times": {"relaxation_and_ground_state": ["The learned potential PET-OMat, first guess at the structure, which DFT may not use (12 atoms): 14 s on 4 vCPUs (AMD EPYC).", "r²SCAN single point, 2 runs (12 atoms): 16 s (252 k-points, light settings) and 18 s (48 k-points, spin-polarised) on 4 vCPUs.", "r²SCAN single point, 28 runs (spin-polarised): from 7 s (12 atoms, 240 k-points, light settings) to 41 s (12 atoms, 252 k-points, light settings) on 16 vCPUs, summing to 9.4 min.", "r²SCAN relaxation, 3 runs (spin-polarised): from 17 s (12 atoms, 210 k-points, 6 steps) to 57 s (24 atoms, 96 k-points, 6 steps) on 16 vCPUs (AMD EPYC), summing to 1.8 min.", "r²SCAN single point with band energies (24 atoms, 224 k-points, bands at 135 k-points, spin-polarised): 54 s on 16 vCPUs (AMD EPYC).", "Together these used 3.3 vCPU-hours."]}}